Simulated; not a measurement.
{"formula": "Y2Ru2Ir3B4", "space_group": "Fmmm", "property": "electric field gradients and quadrupole couplings", "method": {"name": "r²SCAN", "program": "dft", "known_error": "These runs use's own PAW data, which differ from the ground state's."}, "notes": ["The gradients are for atoms at rest. Vzz is the tensor's principal value of largest size. A coupling is the size of eQVzz/h, for the isotope's tabulated quadrupole moment Q (Stone, IAEA, INDC(NDS)-0833, 2021). A site's number counts its element's sites in the structure's order.", "Spin–orbit coupling is left out, which can move the gradients at and beside Ir. In our tests it moved some heavy elements' by next to nothing, and Bi's in Bi₂Se₃ by over half."], "caution": "Some of these results are doubtful; see the notes after them.", "values": {"sites": {"Y": {"Vzz_1e21_V_per_m2": -7.59, "asymmetry": 0.84}, "Ru": {"Vzz_1e21_V_per_m2": 5.44, "asymmetry": 0.59, "isotope": "101Ru", "quadrupole_coupling_size_MHz": 60.5, "highest_NQR_line_MHz": 17.1}, "Ir1": {"Vzz_1e21_V_per_m2": 20.8, "asymmetry": 0.06, "Vzz_axis": "along a", "isotope": "191Ir", "quadrupole_coupling_size_MHz": 410, "highest_NQR_line_MHz": 205}, "Ir2": {"Vzz_1e21_V_per_m2": 26.4, "asymmetry": 0.07, "Vzz_axis": "along b", "isotope": "191Ir", "quadrupole_coupling_size_MHz": 521, "highest_NQR_line_MHz": 261}, "B": {"Vzz_1e21_V_per_m2": 0.9, "asymmetry": 0.6, "isotope": "11B", "quadrupole_coupling_size_MHz": 0.887, "highest_NQR_line_MHz": 0.47}}}, "structure": {"cell": {"a": 5.461, "b": 9.619, "c": 11.492}, "sites": [["Y", "8i", 0, 0, 0.3617], ["Ru", "8e", 0.25, 0.25, 0], ["Ir", "4a", 0, 0, 0], ["Ir", "8f", 0.25, 0.25, 0.25], ["B", "16m", 0, 0.1596, 0.1309]], "relaxed_in": "r²SCAN", "starting_structure": "a calculated one from the Open Quantum Materials Database"}, "ground_state": {"method": "r²SCAN", "program": "dft", "energy_above_hull_meV_per_atom": 0, "magnetic_order": "none"}, "notes_on_the_results": {"notes": ["By Löwdin's projections in the DFT code, Ir1's d orbitals hold 7.82 electrons, and dxy + dx²−y² − (dxz + dyz)/2 − dz² is −0.27, with z along the axis of Vzz; Ir2's d orbitals hold 7.84 electrons, and dxy + dx²−y² − (dxz + dyz)/2 − dz² is −0.32, with z along the axis of Vzz. These counts move charge from anions to cations, so they compare only between sites with like neighbours, and to about 0.03 electron. A positive imbalance makes Vzz more positive, but uneven p orbitals, which aren't counted, often outweigh it.", "The gradient at Ir1 and Ir2 is less sure than the known error says.", "At Y, Ru and B, a coarser mesh of k-points may change the gradient by up to a quarter, or by 0.04 × 10²¹ V/m² where it is small.", "Where the asymmetry is near 1, Vzz's sign and axis say little."]}, "run_times": {"this_property": ["r²SCAN single point with electric field gradients (11 atoms, 1,372 k-points): 78 s on 4 vCPUs (Intel Xeon).", "r²SCAN single point with electric field gradients on a coarser k-mesh as a check (11 atoms, 9×9×9 k-mesh): 52 s on 4 vCPUs (Intel Xeon).", "r²SCAN single point (11 atoms, 9×9×9 k-mesh): 12 s on 16 vCPUs (AMD EPYC).", "Together these used 12 vCPU-minutes."]}}